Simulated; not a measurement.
{"formula": "BiScO4", "space_group": "Cmmm", "property": "point defect", "of": {"defect": "Bi on Sc's site"}, "method": {"name": "HSE06 supercell at one k-point, with the atoms held where r²SCAN left them after a search in PBEsol, and corrected for its size", "program": "VASP 6.6.1, with our DFT code for the band gap and the permittivities, and pydefect 0.10.1 for the correction", "known_error": "This sort of defect wasn't checked systematically, but donors' levels deeper than 0.1 eV were 0.3 eV from measured ones on average, and anion vacancies' 0.5 eV."}, "notes": ["Charges from +2 to 0 were calculated, in a supercell of 72 atoms whose images lie 9.7 Å apart. There, at one mean-value k-point, away from Γ, VASP relaxed ten defect structures with PBEsol, and then, with r²SCAN, the best at each charge that the defect held. A relaxation stops, often at its first step in the second functional, once it is predicted to gain under 4 meV more in the first or 8 meV in the second, and that gain is counted. One that runs out of steps may have up to 50 meV left. The size correction (after Kumagai and Oba) uses a static permittivity of 16.5 to 17.6 by axis.", "Only the nearest neighbours are listed, so longer bonds may be left out."], "caution": "Some of these results are doubtful; see the notes after them.", "values": {"host_band_gap_eV": 1.75, "stable_charges": null, "transition_levels": [{"charges": "+2/+1", "above_valence_band_eV": null, "below_conduction_band_eV": null}, {"charges": "+1/0", "above_valence_band_eV": null, "below_conduction_band_eV": null}]}, "structure": {"cell": {"a": 6.735, "b": 6.992, "c": 3.282}, "sites": [["Bi", "2a", 0, 0, 0], ["Sc", "2c", 0.5, 0, 0.5], ["O", "4g", 0.3059, 0, 0], ["O", "4j", 0, 0.1952, 0.5]], "relaxed_in": "r²SCAN", "starting_structure": "a calculated one from the Alexandria database"}, "ground_state": {"method": "r²SCAN", "program": "our DFT code", "energy_above_hull_meV_per_atom": 22, "magnetic_order": "none"}, "notes_on_the_results": {"notes": ["VASP then ran HSE06 on three of the defect's structures and on the perfect cell, with the atoms held. Those are the states that were stable in r²SCAN or might become so, and the hybrid hasn't tested any other charge. The valence-band top is the perfect cell's highest level, moved by r²SCAN's step from its k-point to the true top, and the gap of 1.7 eV is HSE06's by our DFT code. These values leave out spin–orbit coupling, which widens the ground state's gap by 0.04 eV.", "As the Fermi level rises through the gap, the defect's charge seems to go from +2 to +1, then 0. (+2/+1) isn't settled: at a charge of +1, not every starting structure settled in the search for a distortion that traps its electron. (+1/0) isn't settled: at a charge of +1, not every starting structure settled in the search for a distortion that traps its electron. It isn't known whether the defect can turn negative.", "Counting from the valence-band top, the study from r²SCAN's energies, in the same gap, has (+2/+1) not settled; (+1/0) not settled. Not all of that study's levels are settled.", "At a charge of +2, it has 6 O at 2.09 to 2.12 Å, where Sc had 6 O at 2.10 to 2.13 Å.", "These further numbers aren't settled. By HSE06's own states, at +2, +1 and 0, (+2/+1) lies 0.00 eV inside the conduction band, and (+1/0) lies 0.01 eV inside the conduction band.", "The remaining notes are on the crystal's structure and ground state.", "At its size, the gap in r²SCAN is typically 20 to 40% too narrow, by our tests, and can be under half the real one."]}, "run_times": {"this_property": ["Our DFT code, r²SCAN single point (6 atoms, 128 k-points): 5 s on 4 vCPUs (AMD EPYC).", "Our DFT code, HSE06 single point with band energies (6 atoms, 216 k-points, bands at 1 k-point): 31 s on 16 vCPUs (AMD EPYC).", "Our DFT code, r²SCAN single point with band energies (6 atoms, 216 k-points, bands at 4 k-points): 6 s on 4 vCPUs (AMD EPYC).", "Our DFT code, r²SCAN DFPT Γ-point phonons, permittivity and Born charges with their ground state (6 atoms, 512 k-points, further k-points of its own for the field's response): 42 s on 16 vCPUs (AMD EPYC).", "pydefect, finite-size charge corrections, 12 runs: 2 to 3 s each on 4 vCPUs (AMD EPYC), summing to 26 s.", "Its runs, timed or not, include those on the perfect crystal, and the semilocal search for the defect's structures."]}}